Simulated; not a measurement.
{"formula": "Fe2Ta2O7", "space_group": "C2/m", "property": "magnetic ordering temperature, exchange couplings and magnons", "method": {"name": "r²SCAN+U (U = 2.5 eV on Fe) fit to collinear orders' energies, with a classical Monte Carlo", "program": "The DFT code and UppASD 6.0.2", "known_error": "On oxides and fluorides with a U it was mostly too low, and came within a quarter of the measured ordering temperature for 7 of 9 in our first test but only 1 of 11 in a second, where it gave 0.1 to 2 times the measured one, and it was far too high for a ferromagnetic iodide."}, "notes": ["The couplings are from the energies of collinear orders, with the relaxed crystal held. 19 runs were made, in cells of up to 22 atoms. The k-meshes have 32 to 64 points.", "The magnons are from linear spin-wave theory without anisotropy.", "The Curie–Weiss temperature is much rougher than an ordering temperature, and can have the wrong sign where couplings compete.", "A coupling's neighbours are the number of such pairs that an atom of its first site has, on average.", "With the same couplings, quantum spins S would have mean-field and Curie–Weiss temperatures (S + 1)/S times as large as these classical ones.", "With a U the couplings and magnons may still be too strong. Classical spins order too low, which can hide that in the temperature.", "The values leave out spin–orbit coupling.", "The remaining notes are on the crystal's structure and ground state.", "In our tests on oxides, the gap in r²SCAN with a U missed measured ones by 0.5 eV on average, and was about as often too wide as too narrow.", "r²SCAN+U can choose the wrong magnetic order, or give one to a crystal that really has none."], "caution": "Some of these results are doubtful; see the notes after them.", "values": {"neel_temperature_K": 6.2, "mean_field_temperature_K": 12, "curie_weiss_temperature_K": -10, "model_keeps_the_order": true, "magnon_bandwidth_meV": 2.0, "fastest_magnon_speed_km_per_s": 0.67, "slowest_magnon_speed_km_per_s": 0.2, "mean_spins_with_what_they_induce_μB": {"Fe": 4.0}, "chief_couplings": [{"pair": "Fe–Fe", "distance_Å": 3.43, "neighbours": 2, "spins": "opposed", "J_meV": -1.1}, {"pair": "Fe–Fe", "distance_Å": 3.46, "neighbours": 1, "spins": "parallel", "J_meV": 0.67}, {"pair": "Fe–Fe", "distance_Å": 5.28, "neighbours": 2, "spins": "opposed", "J_meV": -0.15}, {"pair": "Fe–Fe", "distance_Å": 5.53, "neighbours": 1, "spins": "parallel", "J_meV": -0.24}, {"pair": "Fe–Fe", "distance_Å": 5.56, "neighbours": 4, "spins": "opposed", "J_meV": -0.09}, {"pair": "Fe–Fe", "distance_Å": 5.83, "neighbours": 2, "spins": "parallel", "J_meV": -0.09}]}, "structure": {"cell": {"a": 6.547, "b": 8.994, "c": 5.28, "beta": 99.46}, "sites": [["Fe", "4g", 0, 0.3075, 0], ["Ta", "4i", 0.2593, 0, 0.3881], ["O", "2c", 0, 0, 0.5], ["O", "4i", 0.4333, 0, 0.7202], ["O", "8j", 0.2309, 0.1725, 0.1962]], "relaxed_in": "r²SCAN+U (U = 2.5 eV on Fe)", "starting_structure": "a calculated one from the Alexandria database"}, "ground_state": {"method": "r²SCAN+U", "program": "dft", "energy_above_hull_meV_per_atom": 84, "magnetic_order": "antiferromagnetic"}, "notes_on_the_results": {"notes": ["They are fitted to E = −Σ J e·e over pairs of unit vectors, so a positive J favours parallel spins. There are 7 couplings, out to 6.3 Å, which take in those of longer bonds. Of the couplings, 1 is too small to tell from none, and taken as none. The fit misses the energies by 0.12 meV per spin, where those energies span 3.0 meV per spin. So large a misfit could hide weak couplings that matter, so the results are rough.", "All of one atom's couplings add up to: Fe +3.13 meV. In such a sum each counts as positive where it favours this order. In the model, parallel spins lie 2.9 meV per spin above this order, with the structure held.", "In the model this order is stable against every small turn, so no spiral, canting or other order lies lower.", "The remaining notes are on the crystal's structure and ground state.", "The lowest calculated mixture of competing phases rests on the fitted energy of Fe, with which that metal's compounds are usually off by 0.1 eV for each of its atoms, and seldom by over 0.3. Alloys and other metal-rich compounds of Fe are left out in r²SCAN+U, and one of them might lower the mixture."]}, "run_times": {"this_property": ["r²SCAN+U single point, 13 runs (spin-polarised): from 18 s (11 atoms, 64 k-points) to 33 s (22 atoms, 32 k-points) on 4 vCPUs (AMD EPYC), summing to 6.1 min.", "r²SCAN+U single point, 6 runs (22 atoms, spin-polarised): from 13 s (32 k-points) to 30 s (36 k-points) on 16 vCPUs, summing to 2.0 min.", "UppASD, classical Heisenberg Monte Carlo temperature scan with the model's ground state and spin waves (4 spins and 24 couplings per cell, supercells of some thousands of spins): 24 s on 16 vCPUs (AMD EPYC).", "Together these used 62 vCPU-minutes."]}}